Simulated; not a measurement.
{"material": "amorphous Ca₆₀Al₄₀", "nominal_atomic_percent": {"Al": 40.0, "Ca": 60.0}, "how_its_cells_were_made": "The learned potential PET-MAD-S 1.6 cooled 6 melts of about 100 atoms (starting temperature 1400 to 1700 K) at 15 to 18 K/ps, with its pressure corrected to DFT's, to 45% of their starting temperature, and then to 300 K in a few ps. VASP, in r²SCAN at one k-point, without spin, then relaxed each glass's atoms and volume at 0 K. So fast a quench leaves more disorder than a real glass has, and the composition may really crystallise or unmix.", "cell": "Number 5 of 6. One cell's values scatter about the glass's.", "atoms_in_the_cell": {"Al": 40, "Ca": 60}, "structure": {"method": "A learned potential's quench, relaxed in r²SCAN by VASP.", "cubic_cell_side_angstrom": 14.588, "positions_angstrom": {"Al": [[10.37, 1.76, 5.95], [0.32, 3.78, 9.08], [7.75, 7.09, 9.92], [8.57, 14.21, 5.84], [3.03, 3.83, 8.26], [3.34, 5.21, 12.58], [7.07, 8.43, 1.34], [3.54, 9.09, 9.31], [8.3, 13.81, 11.22], [3.97, 14.16, 7.06], [9.95, 3.93, 7.64], [1.06, 12.52, 13.74], [13.06, 11.98, 14.08], [9.58, 5.76, 5.62], [12.22, 9.49, 13.53], [7.09, 12.14, 12.89], [6.37, 0.29, 7.13], [4.26, 2.12, 6.38], [0.32, 9.9, 13.51], [10.9, 13.92, 7.16], [13.7, 4.59, 4.01], [7.1, 2.47, 2.09], [7.67, 5.46, 7.84], [3.09, 8.78, 6.59], [5.57, 14.41, 12.66], [10.74, 13.66, 9.85], [11.39, 1.84, 0.78], [7.13, 6.57, 5.53], [13.13, 5.88, 1.88], [7.96, 9.72, 13.78], [13.5, 3.16, 1.72], [1.16, 1.8, 2.32], [1.16, 4.63, 2.31], [0.58, 5.13, 11.55], [5.25, 9.29, 14.13], [11.35, 13.83, 0.31], [14.38, 2.4, 11.38], [8.25, 12.3, 3.94], [2.48, 3.31, 10.84], [7.48, 1.64, 11.9]], "Ca": [[3.81, 6.39, 0.94], [10.25, 11.77, 12.41], [10.69, 3.87, 3.29], [11.24, 11.55, 5.02], [12.44, 1.71, 8.56], [8.9, 3.61, 14.39], [1.71, 0.97, 8.59], [13.59, 13.7, 11.17], [7.28, 5.56, 2.61], [3.29, 14.32, 0.92], [5.27, 2.07, 9.61], [14.28, 9.13, 7.07], [2.91, 8.21, 12.21], [6.44, 9.67, 10.97], [1.34, 3.33, 5.69], [12.19, 4.83, 10.2], [10.15, 7.73, 7.96], [8.78, 1.2, 8.77], [5.29, 2.82, 13.8], [13.96, 13.14, 6.93], [11.91, 10.92, 9.1], [4.05, 3.2, 3.04], [8.54, 9.07, 4.22], [10.06, 11.15, 1.37], [6.65, 6.65, 13.1], [7.44, 3.12, 5.56], [6.03, 0.18, 3.93], [8.57, 11.95, 8.1], [13.12, 1.38, 4.48], [2.25, 14.53, 4.63], [0.4, 6.9, 14.32], [10.81, 1.26, 12.17], [1.64, 6.58, 8.67], [4.91, 5.9, 9.89], [13.58, 7.99, 11.06], [12.45, 4.41, 13.63], [2.58, 10.21, 1.06], [12.8, 5.08, 6.82], [8.63, 4.3, 10.68], [14.2, 13.15, 2.28], [11.94, 7.48, 4.38], [3.92, 11.73, 12.73], [10.32, 7.46, 0.8], [1.53, 3.36, 14.11], [13.5, 9.46, 1.85], [8.12, 0.02, 0.0], [6.24, 11.55, 1.55], [1.73, 10.81, 4.53], [4.37, 5.51, 6.12], [9.98, 7.95, 11.82], [5.44, 13.07, 9.7], [14.06, 0.7, 14.25], [6.22, 8.65, 7.59], [5.54, 11.78, 5.67], [9.77, 0.35, 3.06], [4.96, 8.42, 3.88], [0.97, 10.88, 10.67], [1.25, 7.08, 4.17], [2.47, 0.29, 11.97], [2.59, 11.64, 7.89]]}}, "density": {"method": "The volume that VASP's r²SCAN gave after the learned potential's quench.", "known_error": "Against 31 measured amorphous metals it was 3% high on average, and its root-mean-square error in a change was 9%.", "g_per_cm3": 1.86}, "resistivity": {"method": "Calculated by the Kubo–Greenwood formula, in r²SCAN without spin, by our plane-wave PAW DFT code, at 500 eV on a shifted 3×3×3 mesh. The formula's delta function is broadened to a half-width of 0.1 eV at 1/e of its height. The conductivity is averaged over the axes. The structure is VASP's relaxed one, with no thermal motion, so the temperature enters only by the Fermi function. Spin–orbit coupling, localisation beyond the cell, and a real sample's impurities, voids and surfaces are left out.", "known_error": "It narrowly missed our bar on 93 measured amorphous metals with under 40% of Mn, Fe and Co. It was about 10% low on average, and the root-mean-square error of the logarithm was 26% (32% among films), against 53% for one constant. By a split made afterwards, the 71 that are based on transition metals give 21% against 28%, with 83% of clearly different pairs in the right order, where our bar is 85%. All ten that measure over 300 µΩ cm came out at 0.4 to 0.7 of that. Only one of the 93 held nitrogen, and none was a boride or phosphide of an early transition metal.", "cautions": ["Some of these results are doubtful; see the notes after them."], "at_300_k_microohm_cm": 252.0, "at_other_broadenings_microohm_cm": {"0.05 eV": 282.0, "0.2 eV": 244.0, "0.4 eV": 228.0}, "notes_on_the_results": {"cautions": ["In this cell, the program found no broadening at which the conductivity is level at 300 K.", "The ten checked alloys that were calculated at over 200 µΩ cm came out at 0.5 to 1.4 of their measured values, and mostly too low."]}}, "density_of_states": {"method": "Our sums over the same levels, in r²SCAN without spin, by our plane-wave PAW DFT code, each broadened by exp(−x²/s²) with s = 0.15 eV, and counting both spins.", "known_error": "It wasn't checked against measurements. A measured Sommerfeld coefficient is larger than the bare one, by the electrons' coupling to vibrations and spins.", "at_the_fermi_level_per_ev_and_atom": 0.62}, "run_times": ["r²SCAN ground state and Kubo–Greenwood sums in our DFT code (100 atoms): 395 s on 16 vCPUs (AMD EPYC)."]}